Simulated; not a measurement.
{"formula": "Cs3TbEr2Se6", "space_group": "C2/m", "property": "band gap", "method": {"name": "HSE06, without phonons or spin–orbit coupling", "program": "our DFT code", "known_error": "In our tests on six semiconductors with 4f electrons in the core, HSE06's gap was narrower than the measured one, mostly an edge of absorption, by 0.35 eV on average and by up to 0.6."}, "notes": ["HSE06's band edges were sought on its k-mesh, at points where the ground state's bands lie at or near their edges, and where its own levels pointed to a narrower gap. So a place that symmetry doesn't fix is usually taken from those bands, and is only rough.", "Real 4f levels can lie within the gap, and absorb light below it.", "Coordinates of k are in the reciprocal axes of the conventional cell.", "The remaining notes are on the crystal's structure and ground state.", "Tb and Er are calculated as trivalent, with their 4f electrons held in the core, so those moments and levels are left out. Their PAW files are pslibrary's, regenerated with an added f projector that was set by agreement with VASP."], "values": {"band_gap_eV": 2.57, "gap_type": "indirect", "valence_top_at": "Γ", "conduction_bottom_at": "zone-boundary point k = (0.5, 0.5, −0.5)", "least_direct_gap_eV": 3.05, "least_direct_gap_at": "near k = (0.51, 0.3, −0.45)"}, "structure": {"cell": {"a": 7.247, "b": 12.552, "c": 8.652, "beta": 106.22}, "sites": [["Cs", "2a", 0, 0, 0], ["Cs", "4g", 0, 0.3343, 0], ["Tb", "2d", 0, 0.5, 0.5], ["Er", "4h", 0, 0.1667, 0.5], ["Se", "4i", 0.2252, 0, 0.6855], ["Se", "8j", 0.2304, 0.3317, 0.686]], "relaxed_in": "r²SCAN+rVV10", "starting_structure": "a calculated one from the Alexandria database"}, "ground_state": {"method": "r²SCAN+rVV10", "program": "our DFT code", "energy_above_hull_meV_per_atom": 1, "band_gap_eV": 2.09, "magnetic_order_without_4f_moments": "none"}, "run_times": {"this_property": ["Our DFT code, HSE06 single point with band energies (12 atoms, 30 k-points, bands at 4 k-points): 6.2 min on 16 vCPUs (Intel Xeon)."]}}